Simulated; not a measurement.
{"formula": "Na3Mg2NpS6", "space_group": "C2/m", "property": "effective masses", "method": {"name": "r²SCAN without spin–orbit coupling or phonons, as the bare bands' conductivity masses, averaged over each edge's carriers at 300 K", "program": "The DFT code and BoltzTraP2 26.3.1"}, "notes": ["A carrier's mass is the harmonic mean over directions.", "The distance to the next band is the least at one k-point, among the states within 0.1 eV of the edge.", "The moments are held in their order, which a real crystal may have lost at 300 K. Another order, even of nearly the same energy, can halve or double a heavy mass.", "Values are capped at 50 mₑ. A heavier mass is only rough, and the interpolation's noise can make it far too light.", "In reality an actinide's 5f bands are much changed by spin–orbit coupling and by correlation, which are left out, so the figures for any edge that is made of them are only a rough guide.", "The remaining notes are on the crystal's structure and ground state.", "A partly filled 5f shell has several states in r²SCAN, and a calculation can end in one that is up to 0.1 eV per atom above the lowest, with another gap and another ranking of the magnetic orders.", "The ground state's moments on neptunium are the spins alone, without the orbital moments that spin–orbit coupling brings. The real moments on neptunium, and their order, may be quite different, or they may vanish.", "r²SCAN puts the filled 5f levels of neptunium too high and the empty ones too low, so the real gap may be much wider than r²SCAN's.", "With spin–orbit coupling a gap in r²SCAN is usually too narrow, so it needn't be nearer the real one than the gap without.", "r²SCAN can choose the wrong magnetic order, or give one to a crystal that really has none."], "caution": "Some of these results are doubtful; see the notes after them.", "values": {"electron_mass_mₑ": 6.6, "electron_masses_by_direction_mₑ": {"along a": 2.9, "along b": 10, "normal to the ab plane": "over 50"}, "electron_density_of_states_mass_mₑ": 7.7, "effective_density_of_conduction_states_at_300_K_per_cm3": 5.4e+20, "distance_to_the_next_conduction_band_of_its_spin_eV": 0.0, "hole_mass_mₑ": 6.9, "hole_masses_by_direction_mₑ": {"along a": 2.6, "along b": 20, "normal to the ab plane": "over 50"}, "hole_density_of_states_mass_mₑ": 7.4, "effective_density_of_valence_states_at_300_K_per_cm3": 5e+20, "distance_to_the_next_valence_band_of_its_spin_eV": 0.16}, "structure": {"cell": {"a": 6.574, "b": 11.393, "c": 6.968, "beta": 108.3}, "sites": [["Na", "2a", 0, 0, 0], ["Na", "4g", 0, 0.3321, 0], ["Mg", "4h", 0, 0.1667, 0.5], ["Np", "2d", 0, 0.5, 0.5], ["S", "4i", 0.2422, 0, 0.7201], ["S", "8j", 0.2393, 0.3342, 0.7208]], "relaxed_in": "r²SCAN", "starting_structure": "a calculated one from the Alexandria database"}, "ground_state": {"method": "r²SCAN", "program": "dft", "energy_above_hull_meV_per_atom": 19, "magnetic_order": "antiferromagnetic"}, "notes_on_the_results": {"notes": ["Electrons: 2.93 mₑ along a, 10.4 along b and 58 normal to the ab plane, with a harmonic mean of 6.60. Their density-of-states mass, with all bands and valleys, is 7.70 mₑ. At the edge's own wavevector, the next band of its spin lies 0.18 eV higher. Among the states within 0.1 eV of the edge, that vertical distance falls to zero.", "Holes: 2.65 mₑ along a, 20.0 along b and 190 normal to the ab plane, with a harmonic mean of 6.95. Their density-of-states mass, with all bands and valleys, is 7.39 mₑ. At the edge's own wavevector, the next band of its spin lies 0.29 eV lower. Among the states within 0.1 eV of the edge, that vertical distance falls to about 0.16 eV.", "HSE06 puts a band edge in another valley, so the masses may differ from these.", "The gap of these bands, 0.91 eV, is well under HSE06's, 2.05, so their edges may be other states than the real ones, or have other shapes.", "The magnetic cell is twice as large as the crystal's primitive cell. That folds the bands, so the next band can be the same one, brought from another wavevector."], "on_the_method": {"known_error": "We have no test on magnets or on bands as narrow as its electrons' and holes', whose masses depend strongly on the functional, and whose real carriers often hop as small polarons."}}, "run_times": {"this_property": ["r²SCAN single point with band energies, 5 runs (24 atoms, 96 k-points, spin-polarised): from 42 s (bands at 113 k-points) to 3.4 min (bands at 320 k-points) on 16 vCPUs, summing to 9.8 min.", "BoltzTraP2, band interpolation and Boltzmann transport (24 atoms, 12 bands, 382 irreducible k-points): 6 s on 4 vCPUs (AMD EPYC).", "Together these used 2.6 vCPU-hours."]}}